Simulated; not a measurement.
{"formula": "Cs2SnTe2Se", "space_group": "C2/m", "property": "Bader charges", "method": {"name": "r²SCAN+rVV10, with Bader's analysis of the density", "program": "our DFT code", "known_error": "In our tests on over 100 crystals, our DFT code's and VASP's mean charges of an element differed by 0.01 e in the median, and by about 0.3 e at most, in perchlorates, where our DFT code's match a calculation with all the electrons."}, "notes": ["A Bader charge is not an oxidation state: in a salt it's usually smaller, and in an alloy it also counts how the atoms share the space.", "Our own script averages the atoms' charges, and gives any maximum of the density on a bond between two like atoms of a non-metal or metalloid to those atoms.", "The values leave out spin–orbit coupling.", "The remaining notes are on the crystal's structure and ground state.", "The gap in r²SCAN+rVV10 is typically 20 to 30% too narrow, by our tests.", "With spin–orbit coupling a gap in r²SCAN+rVV10 is usually too narrow, so it needn't be nearer the real one than the gap without."], "values": {"mean_charges_e": {"Cs": 0.79, "Sn": 0.99, "Te": -0.83, "Se": -0.9}, "mean_basin_volumes_Å3": {"Cs": 41.7, "Sn": 24.1, "Te": 57.8, "Se": 42.3}}, "structure": {"cell": {"a": 15.243, "b": 7.713, "c": 11.091, "beta": 125.49}, "sites": [["Cs", "4i", 0.0899, 0, 0.3529], ["Cs", "4i", 0.283, 0, 0.1623], ["Sn", "4i", 0.3858, 0, 0.8133], ["Te", "4i", 0.1889, 0, 0.7566], ["Te", "4i", 0.4043, 0, 0.5868], ["Se", "4g", 0, 0.2487, 0]], "relaxed_in": "r²SCAN+rVV10", "starting_structure": "a calculated one from the Open Quantum Materials Database"}, "ground_state": {"method": "r²SCAN+rVV10", "program": "our DFT code", "energy_above_hull_meV_per_atom": 4, "magnetic_order": "none"}, "run_times": {"this_property": ["Our DFT code, r²SCAN+rVV10 single point with Bader charges (12 atoms, 75 k-points): 25 s on 16 vCPUs (Intel Xeon)."]}}